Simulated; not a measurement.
{"formula": "Bi3InMo2O12", "space_group": "C2/c", "property": "surface energy and band edges", "of": {"face": "(1 0 0)", "termination": "O, with O at 0.50 Å and Mo at 1.29 Å beneath it as cut"}, "method": {"name": "r²SCAN on a slab, with HSE06 for the band edges that are marked so", "program": "dft", "known_error": "In our tests on ten faces, ionisation energies were on average 0.4 eV off in HSE06 and 0.8 in r²SCAN, and up to 1.1 and 1.7 too low (MgO), and seven faces' affinities 0.3 and 0.4 eV off on average, and up to 0.9 and 1.2; the surface energy is untested."}, "notes": ["The cut parts a slightly buckled plane of atoms, and a face that ends in the whole plane can have very different values.", "The slab is bare and stoichiometric. A learned potential (PET-OMat) chose its cut and starting positions, from which r²SCAN relaxed it, with its middle held. A reconstruction may have been missed.", "The remaining notes are on the crystal's structure and ground state.", "With spin–orbit coupling a gap in r²SCAN is usually too narrow, so it needn't be nearer the real one than the gap without."], "caution": "The crystal's structure or ground state is in some doubt; see the notes after the results.", "structure": {"cell": {"a": 17.058, "b": 11.62, "c": 5.37, "beta": 104.87}, "sites": [["Bi", "4e", 0, 0.1601, 0.25], ["Bi", "8f", 0.1563, 0.3822, 0.4352], ["In", "4e", 0, 0.5937, 0.25], ["Mo", "8f", 0.1683, 0.1276, 0.9274], ["O", "8f", 0.0516, 0.2921, 0.5255], ["O", "8f", 0.0854, 0.477, 0.0869], ["O", "8f", 0.0957, 0.0428, 0.7197], ["O", "8f", 0.1159, 0.2146, 0.118], ["O", "8f", 0.2163, 0.2126, 0.7381], ["O", "8f", 0.2466, 0.045, 0.1326]], "relaxed_in": "r²SCAN", "starting_structure": "a guess, made by putting other elements into another crystal's structure, and relaxing or resizing it with learned potentials", "slab": {"atoms": 108, "thickness_A": 24.7, "surface_cell": {"a": 5.37, "b": 11.62, "gamma": 90.0}}}, "values": {"surface_energy_J_per_m2": 0.51, "ionisation_energy_eV": 7.15, "electron_affinity_eV": 3.96, "ionisation_energy_hse06_eV": 7.64, "electron_affinity_hse06_eV": 3.69, "gap_at_face_eV": 3.18, "tensile_surface_stress_averaged_over_directions_N_per_m": 0.9, "outer_atoms_move_out_from_slab_middle_A": {"O": -0.34}}, "ground_state": {"method": "r²SCAN", "program": "dft", "energy_above_hull_meV_per_atom": 0, "magnetic_order": "none"}, "notes_on_the_results": {"notes": ["The cut breaks 12.8 Bi–O (2.60 to 2.62 Å) bonds per nm², besides 6.4 Bi–O (2.80 Å) contacts, for the two new faces together.", "The values leave out spin–orbit coupling, which takes the crystal's gap from 3.18 to 3.03 eV, and can move both band edges.", "The remaining notes are on the crystal's structure and ground state.", "The ground state's band edges weren't searched for again with spin–orbit coupling, so its gap with that may be too wide.", "Without spin–orbit coupling, a wide gap in r²SCAN of an oxide of Bi is typically within about 10% of the measured edge of absorption."]}, "run_times": {"this_property": ["The learned potential PET-OMat, first guess at the structure, which DFT may not use (36 atoms): 17 s on 4 vCPUs (AMD EPYC).", "The learned potential PET-OMat, screening and relaxations of candidate slabs, 4 runs: from 2.1 min (at most 128 atoms, 1 face) to 17 min (at most 128 atoms, 13 faces) on 16 vCPUs (AMD EPYC), summing to 32 min.", "r²SCAN relaxation in a fixed cell, 6 runs (cell with vacuum): from 69 s (108 atoms, 6 k-points, 6 steps) to 2.2 min (108 atoms, 6 k-points, 7 steps) on 16 vCPUs (Intel Xeon), summing to 9.1 min.", "r²SCAN single point, 10 runs: from 17 s (72 atoms, 3 k-points, cell with vacuum) to 96 s (108 atoms, 8 k-points, cell with vacuum) on 16 vCPUs, summing to 7.5 min.", "r²SCAN single point, 2 runs (36 atoms, 24 k-points): 19 to 24 s each on 4 vCPUs (AMD EPYC).", "r²SCAN single point with band energies, 3 runs (108 atoms, 8 k-points, cell with vacuum): from 86 s (bands at 18 k-points) to 3.1 min (bands at 22 k-points) on 16 vCPUs, summing to 7.2 min.", "r²SCAN single point with band energies, 2 runs (36 atoms, bands at 1 k-point): 11 s (12 k-points) and 14 s (18 k-points) on 4 vCPUs (AMD EPYC).", "HSE06 single point with band energies (36 atoms, 12 k-points, bands at 4 k-points): 38 s on 16 vCPUs (AMD EPYC).", "HSE06 single point, 3 runs (72 atoms, cell with vacuum): from 94 s (3 k-points) to 5.3 min (6 k-points) on 16 vCPUs, summing to 11 min.", "Together these used 18 vCPU-hours.", "These runs were for 3 cuts of its faces together."]}}